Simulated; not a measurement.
{"conductor": "Ir (fcc)", "space_group": "Fm-3m (225)", "shape": "a free-standing (100) film", "atoms_in_the_bare_cut's_repeat": "Ir4", "cover_on_the_upper_face": "Cl", "nominal_thickness_nm_at_r²SCAN's_lattice": 0.77, "series": ["The (100) films of Ir (fcc), with Cl on the upper face", "Covers on the 0.77 nm (100) film of Ir (fcc)"], "about": "The ballistic conductance counts the channels that are open along the current, with the atoms at rest. It's the most that this perfect periodic structure could pass, with ideal contacts, and isn't a resistivity: a real line conducts far less once it's longer than a mean free path, and roughness can scatter its surface's states most.", "method": "Plane-wave PAW DFT in VASP, in r²SCAN, PBEsol, RPBE and PBEsol+SOC, at 450 eV, with the datasets Cl and Ir, about 13 Å of vacuum and no dipole correction. The structure is r²SCAN's, and in PBEsol and RPBE it's scaled evenly to that method's own bulk volume, without being relaxed again. PBEsol+SOC adds spin–orbit coupling to PBEsol's converged potential, without further self-consistency. The self-consistent run, which gives the work function, has a Gaussian smearing of 0.06 eV, and k-points that span 60 Å or more. In its fixed potential we took the bands and their slopes at 1404 k-points in r²SCAN, on a mesh that is 3 times as fine near the Fermi level. Our own script then continued each level linearly across its cell of that mesh, found the chemical potential at 300 K, and averaged the number of open channels over the electrons' energies. The bulk's values are calculated likewise, along the same direction. The nominal thickness is that of a layer that holds the conductor's atoms at the bulk's mean volume for an atom. The adsorption energy is over the bare film and half of a molecule of Cl2, at 0 K and with no zero-point energy, so a negative one binds. 1 fΩ m² is 10⁻¹⁵ Ω m², and one quantum is 77.5 µS.", "structure_found_by": "It's a flat cut through the crystal. It keeps r²SCAN's bulk lattice along its plane, in the shortest repeat. PBEsol relaxed all its atoms, both as cut and from a shaken start with no symmetry. The shaken one ended no lower, to within 4 meV, so r²SCAN then relaxed the other. Longer repeats and other packings weren't searched, so it needn't be the lowest form, and a real film might reconstruct or break up. One Cl atom in each 2 of those repeats was then set on the upper face at 6 places in turn, and the whole film was shaken and relaxed in PBEsol. Those ended up to 0.44 eV apart, and r²SCAN relaxed the lowest, in any symmetry that it nearly had and that cost it no energy. Other coverages, other orders and starts beneath the face weren't tried. The cover has one atom in every 2 repeats of the bare film, or 6.7 per nm². It's perfectly ordered, so it changes the bands but scatters nothing. Its atoms lie 3.9 Å apart, in rows that are 3.9 Å apart and run at 45° to [011] and 0° to [001]. r²SCAN's relaxation has 0.1 eV of smearing, and k-points that span 40 Å or more. With those it also tried a start with parallel moments and one with mixed signs. No moment of 0.1 μB stayed that lowers the cell by 3 meV, so the final runs start with no spin.", "tests": "Our sums gave free electrons' exact conductance within 1% in one, two and three dimensions, but they can miscount at a node or a small gap, usually upwards, unless the mesh there is very fine. Several metals' bulk conductances are within about 1% of those that a second code, our DFT code, gave by another method, and CoSi's and CuAl2's within 3%. A finer mesh moved most tested bulks' by at most about 1%. In seven films, of Cu, Ru, Mo, NiAl, MoP, CoSi and NbAs, a cutoff of 600 eV, 5 Å more vacuum, denser k-points or a finer mesh for the bands moved r²SCAN's conductance by at most 1.1%, its excess energy by 0.4% and its work function by 0.03 eV (0.7%). ", "lab_check": "The conductance hasn't been checked against measurements. The work functions missed our check, on 24 clean faces of ten elements, in films of 1.5 nm or more, against Derry, Kern and Worth's recommended values (as arXiv:1902.07811 quotes them). On average r²SCAN's were 0.28 eV (5.9%) off, PBEsol's 0.20 eV (4.2%) and RPBE's 0.41 eV (8.7%), mostly too low, where our mark was 5%. Their changes between faces were 38 to 43% off, against a mark of 35%, though about 89% had the right sign.", "results": {"r²SCAN": {"ballistic_conductance_along": {"[011]": {"in_quanta_of_2e2_over_h_per_nm_of_width": 13.9, "per_area_of_the_cross_section_per_fOhm_m2": 1.4, "the_bulk's_per_fOhm_m2": 2.01, "over_the_bulk's": 0.697, "over_the_bare_film's": 0.62, "quanta_with_the_chemical_potential_shifted_by_eV": {"-0.2": 14.8, "-0.1": 14.2, "+0.1": 12.8, "+0.2": 11.3}, "conductivity_over_the_bulk's_if_all_states_had_one_lifetime": 0.412}, "[001]": {"in_quanta_of_2e2_over_h_per_nm_of_width": 14.9, "per_area_of_the_cross_section_per_fOhm_m2": 1.5, "the_bulk's_per_fOhm_m2": 2.02, "over_the_bulk's": 0.74, "over_the_bare_film's": 0.654, "quanta_with_the_chemical_potential_shifted_by_eV": {"-0.2": 15.5, "-0.1": 14.9, "+0.1": 14.1, "+0.2": 13.0}, "conductivity_over_the_bulk's_if_all_states_had_one_lifetime": 0.437}}, "density_of_states_at_the_chemical_potential_per_eV_and_atom_of_the_conductor": 1.32, "the_bulk's_density_of_states": 0.876, "mean_of_the_two_faces'_work_functions_eV": 5.53, "adsorption_energy_eV_per_atom": -2.18}, "PBEsol": {"lengths_scaled_by": 0.9951, "ballistic_conductance_along": {"[011]": {"in_quanta_of_2e2_over_h_per_nm_of_width": 14.3, "per_area_of_the_cross_section_per_fOhm_m2": 1.45, "the_bulk's_per_fOhm_m2": 2.04, "over_the_bulk's": 0.708, "over_the_bare_film's": 0.638, "quanta_with_the_chemical_potential_shifted_by_eV": {"-0.2": 15.1, "-0.1": 14.5, "+0.1": 13.2, "+0.2": 11.1}, "conductivity_over_the_bulk's_if_all_states_had_one_lifetime": 0.413}, "[001]": {"in_quanta_of_2e2_over_h_per_nm_of_width": 15.2, "per_area_of_the_cross_section_per_fOhm_m2": 1.54, "the_bulk's_per_fOhm_m2": 2.06, "over_the_bulk's": 0.746, "over_the_bare_film's": 0.667, "quanta_with_the_chemical_potential_shifted_by_eV": {"-0.2": 15.5, "-0.1": 15.0, "+0.1": 14.3, "+0.2": 12.7}, "conductivity_over_the_bulk's_if_all_states_had_one_lifetime": 0.436}}, "density_of_states_at_the_chemical_potential_per_eV_and_atom_of_the_conductor": 1.37, "the_bulk's_density_of_states": 0.895, "mean_of_the_two_faces'_work_functions_eV": 5.48, "adsorption_energy_eV_per_atom": -2.14}, "RPBE": {"lengths_scaled_by": 1.0091, "ballistic_conductance_along": {"[011]": {"in_quanta_of_2e2_over_h_per_nm_of_width": 13.9, "per_area_of_the_cross_section_per_fOhm_m2": 1.39, "the_bulk's_per_fOhm_m2": 1.99, "over_the_bulk's": 0.696, "over_the_bare_film's": 0.627, "quanta_with_the_chemical_potential_shifted_by_eV": {"-0.2": 14.9, "-0.1": 14.3, "+0.1": 12.7, "+0.2": 10.8}, "conductivity_over_the_bulk's_if_all_states_had_one_lifetime": 0.407}, "[001]": {"in_quanta_of_2e2_over_h_per_nm_of_width": 14.9, "per_area_of_the_cross_section_per_fOhm_m2": 1.48, "the_bulk's_per_fOhm_m2": 2.01, "over_the_bulk's": 0.737, "over_the_bare_film's": 0.658, "quanta_with_the_chemical_potential_shifted_by_eV": {"-0.2": 15.4, "-0.1": 14.9, "+0.1": 13.9, "+0.2": 12.4}, "conductivity_over_the_bulk's_if_all_states_had_one_lifetime": 0.432}}, "density_of_states_at_the_chemical_potential_per_eV_and_atom_of_the_conductor": 1.46, "the_bulk's_density_of_states": 0.967, "mean_of_the_two_faces'_work_functions_eV": 5.32, "adsorption_energy_eV_per_atom": -1.65}, "PBEsol+SOC": {"lengths_scaled_by": 0.9951, "ballistic_conductance_along": {"[011]": {"in_quanta_of_2e2_over_h_per_nm_of_width": 13.0, "per_area_of_the_cross_section_per_fOhm_m2": 1.32, "the_bulk's_per_fOhm_m2": 1.94, "over_the_bulk's": 0.678, "over_the_bare_film's": 0.706, "quanta_with_the_chemical_potential_shifted_by_eV": {"-0.2": 12.9, "-0.1": 12.9, "+0.1": 12.7, "+0.2": 11.2}, "conductivity_over_the_bulk's_if_all_states_had_one_lifetime": 0.382}, "[001]": {"in_quanta_of_2e2_over_h_per_nm_of_width": 13.5, "per_area_of_the_cross_section_per_fOhm_m2": 1.36, "the_bulk's_per_fOhm_m2": 1.95, "over_the_bulk's": 0.698, "over_the_bare_film's": 0.738, "quanta_with_the_chemical_potential_shifted_by_eV": {"-0.2": 13.1, "-0.1": 13.3, "+0.1": 13.1, "+0.2": 11.7}, "conductivity_over_the_bulk's_if_all_states_had_one_lifetime": 0.388}}, "density_of_states_at_the_chemical_potential_per_eV_and_atom_of_the_conductor": 1.2, "the_bulk's_density_of_states": 0.91}}, "agreement_on_the_conductance_per_area": {"[011]": {"range_across_methods_as_percent_of_their_mean": 9, "it_is": "below the bulk's in every method"}, "[001]": {"range_across_methods_as_percent_of_their_mean": 12, "it_is": "below the bulk's in every method"}}, "inside_the_film": {"about": "In r²SCAN. The shares of the conductance along [011] weigh each state by its projections on the atoms' spheres, which favour d orbitals.", "layers": 4, "spacings_of_the_top_layers_in_the_bulk_and_here_A": [[1.926, 1.868], [1.926, 1.956], [1.926, 1.825]], "the_cover": {"atoms_per_nm2": 6.7, "height_over_the_conductor's_highest_atom_A": 1.92, "bonds_within_1.25_times_its_shortest_A": {"Ir": [2.38, 2.38]}, "percent_of_the_conductance": 1.4}, "percent_of_the_conductance_by_layer_from_the_top": [["Ir2", 26.0], ["Ir2", 20.3], ["Ir2", 20.8], ["Ir2", 31.5]]}, "structure_in_r²SCAN": {"repeat_A": [[2.724, 2.724, 0.0], [-2.724, 2.724, 0.0]], "currents'_directions": {"[011]": [1.0, 0.0, 0.0], "[001]": [0.707, 0.707, 0.0]}, "atoms_A": [["Ir", 1.376, 1.343, 7.578], ["Ir", 0.022, -0.029, 9.404], ["Ir", 1.389, 1.343, 11.36], ["Ir", 0.022, -0.063, 13.228], ["Ir", 1.393, 4.067, 7.578], ["Ir", 0.022, 2.715, 9.404], ["Ir", 1.38, 4.067, 11.36], ["Ir", 0.022, 2.749, 13.228], ["Cl", 0.022, 1.343, 15.152]]}, "run_times": ["r²SCAN relaxation of a bulk crystal, in VASP, 2 runs (1 atoms): 13 to 29 s each on 16 vCPUs (AMD EPYC).", "r²SCAN bands of a bulk crystal, in VASP (1 atoms): 200 s on 16 vCPUs (AMD EPYC).", "PBEsol relaxation of a bulk crystal, in VASP, 2 runs (1 atoms): 6 to 26 s each on 16 vCPUs (AMD EPYC).", "PBEsol bands of a bulk crystal, in VASP (1 atoms): 95 s on 16 vCPUs (AMD EPYC).", "RPBE relaxation of a bulk crystal, in VASP, 2 runs (1 atoms): 7 to 15 s each on 16 vCPUs (AMD EPYC).", "RPBE bands of a bulk crystal, in VASP (1 atoms): 379 s on 16 vCPUs (AMD EPYC).", "PBEsol bands with spin–orbit coupling of a bulk crystal, in VASP (1 atoms): 740 s on 16 vCPUs (AMD EPYC).", "PBEsol relaxation of a film, in VASP, 9 runs (4 to 9 atoms): 32 to 1,181 s each on 16 vCPUs (AMD EPYC, Intel Xeon).", "r²SCAN relaxation of a film, in VASP, 2 runs (4 to 9 atoms): 76 to 642 s each on 16 vCPUs (AMD EPYC, Intel Xeon).", "r²SCAN single point of a film, in VASP, 5 runs (4 to 9 atoms): 80 to 635 s each on 16 vCPUs (AMD EPYC, Intel Xeon).", "r²SCAN bands of a film, in VASP, 2 runs (4 to 9 atoms): 722 to 4,003 s each on 16 vCPUs (AMD EPYC).", "r²SCAN single point of a bulk crystal, in VASP (1 atoms): 42 s on 16 vCPUs (Intel Xeon).", "PBEsol bands of a film, in VASP, 2 runs (4 to 9 atoms): 421 to 2,243 s each on 16 vCPUs (AMD EPYC).", "PBEsol single point of a bulk crystal, in VASP (1 atoms): 30 s on 16 vCPUs (Intel Xeon).", "RPBE bands of a film, in VASP, 2 runs (4 to 9 atoms): 466 to 2,222 s each on 16 vCPUs (AMD EPYC).", "RPBE single point of a bulk crystal, in VASP (1 atoms): 15 s on 16 vCPUs (AMD EPYC).", "PBEsol bands with spin–orbit coupling of a film, in VASP, 2 runs (4 to 9 atoms): 2,646 to 7,286 s each on 16 vCPUs (AMD EPYC, Intel Xeon).", "r²SCAN relaxation of a molecule, in VASP, 2 runs (2 atoms): 20 to 36 s each on 16 vCPUs (Intel Xeon).", "r²SCAN single point of a molecule, in VASP (2 atoms): 18 s on 16 vCPUs (AMD EPYC).", "PBEsol single point of a film, in VASP (4 atoms): 22 s on 16 vCPUs (AMD EPYC).", "PBEsol relaxation of a molecule, in VASP, 2 runs (2 atoms): 10 to 11 s each on 16 vCPUs (Intel Xeon).", "PBEsol single point of a molecule, in VASP (2 atoms): 6 s on 16 vCPUs (Intel Xeon).", "RPBE single point of a film, in VASP (4 atoms): 18 s on 16 vCPUs (AMD EPYC).", "RPBE relaxation of a molecule, in VASP, 2 runs (2 atoms): 8 to 14 s each on 16 vCPUs (AMD EPYC).", "RPBE single point of a molecule, in VASP (2 atoms): 9 s on 16 vCPUs (AMD EPYC)."]}